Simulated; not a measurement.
{"formula": "LaIrCuIn5", "space_group": "Imm2", "property": "optical response and colour of a metal", "method": {"name": "r²SCAN", "program": "dft", "known_error": "In our tests on 21 metals, its reflectance near 633 nm missed the measured one by 4 percentage points in the median, but by 19 to 28 in copper, TiN and AuAl₂, and in an earlier test by 38 in VN."}, "notes": ["The spectrum is that of independent particles, without local fields or spin–orbit coupling. The free electrons' damping isn't calculated, but taken as 0.1 eV. The transitions between bands are smeared by 0.1 eV, and their lifetimes, which would smooth peaks and dips, are left out.", "A reflectance is a flat surface's at normal incidence, and the colour is that of its mirror reflection in daylight. They and ε are means over polarisations. The film is free-standing and has that mean ε, and the sunlight is AM1.5G. The sphere is far smaller than the wavelength, and a value for a range is a mean over photon energy.", "r²SCAN misplaces the f levels of La, so the transitions from or to them are unreliable.", "The lowest plasmon is taken as the first energy at which ε₁ rises through zero with an ε₂ under 2, or under 5 if that zero is sharp. The strongest peak of energy loss can lie far higher. Over 8 eV ε₁ often grazes zero, so the plasmon can be many eV wide, and another zero could have counted. Its energy hasn't been tested against measurement."], "values": {"unscreened_plasma_energy_of_free_electrons_eV": 4.18, "least_unscreened_plasma_energy_over_polarisations_eV": 3.57, "polarisation_of_plasmon_and_onset": "along a", "lowest_plasmon_eV": 12.26, "interband_onset_eV": null, "reflectance_percent": {"450 nm": 57, "550 nm": 58, "633 nm": 60, "650 nm": 61}, "permittivity_at_633_nm": {"ε1": -4.1, "ε2": 24}, "interband_ε2": {"0.5 eV": 46, "0.75 eV": 40, "1 eV": 45, "1.25 eV": 38, "1.5 eV": 30, "2 eV": 23, "3 eV": 15, "5 eV": 7.4}, "plasmonic_quality_−ε1/ε2_at_633_nm": 0.17, "colour_CIELAB": {"L*": 81, "a*": 1, "b*": 2, "C*": 2}, "sunlight_absorbed_by_an_opaque_piece_percent": 38, "daylight_through_a_10_nm_film_percent": 20, "width_of_hyperbolic_range_eV": 0.0, "absorption_of_a_small_sphere_in_water_um2_per_um3": {"400 to 700 nm": 14, "700 to 1350 nm": 4.2}, "mean_interband_ε2_from_800_to_2500_nm": 40}, "structure": {"cell": {"a": 4.32, "b": 8.029, "c": 10.376}, "sites": [["La", "2a", 0, 0, 0], ["Ir", "2b", 0, 0.5, 0.2689], ["Cu", "2b", 0, 0.5, 0.7585], ["In", "2b", 0, 0.5, 0.0115], ["In", "4d", 0, 0.1909, 0.3633], ["In", "4d", 0, 0.1946, 0.6719]], "relaxed_in": "r²SCAN", "starting_structure": "a calculated one from the Open Quantum Materials Database"}, "ground_state": {"method": "r²SCAN", "program": "dft", "energy_above_hull_meV_per_atom": 84, "magnetic_order": "none"}, "notes_on_the_results": {"notes": ["The free electrons' plasma energy is 4.18 eV (4.6 along a, 3.6 along b and 4.3 along c). The plasmon is given for light polarised along a, where the crystal conducts best. That polarisation's ε₁ first rises through zero at 0.80 eV, but with an ε₂ of 35 that is too damped to count as a plasmon. The lowest zero that is sharp, or has little loss, is the plasmon at 12.26 eV.", "For light polarised along a, the ε₂ of the transitions between bands is already over 1 at 0.3 eV, the lowest energy that is looked at, so no onset is given. A clear window, in which it stays under 1 just above the plasmon, is looked for only where the plasmon lies under 5 eV.", "At 633 nm, depending on the polarisation, it reflects 61% along a, 58% along b and 61% along c, a contrast of 3 points.", "The absorption of a small sphere of it in water has no strong, clear peak between 0.5 and 5 eV, but rises to 70 μm² per μm³ by 5 eV. The sphere's plasmon needs ε₁ near −3.5 and a small ε₂.", "From 0.65 eV to 1.85 eV, ε₁ is negative for one polarisation and positive for another, and that is the widest of several such stretches. But to count as hyperbolic it has to be larger in size than ε₂ in both, and no such range is 0.05 eV wide. Within that stretch it comes nearest at 1.09 eV, where ε is 3.3 + 52i along a, 8.2 + 45i along b and −8.6 + 49i along c."]}, "run_times": {"this_property": ["r²SCAN single point with independent-particle optics (8 atoms, 360 k-points, 126 bands, k·p interpolation between the k-points): 3.6 min on 4 vCPUs (Intel Xeon)."]}}